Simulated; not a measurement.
{"material": "Cmcm HfGe₂(010) on I4/mcm Zr₂Ni(110)", "family": "joints between two conductors", "design": {"substrate": "Zr2Ni", "film": "HfGe2", "fit": 1}, "method": "One abrupt interface between two stoichiometric slabs in vacuum, at 0 K, with the film strained to the substrate. Indices are on the axes of each space group's standard setting. Each crystal was relaxed beforehand in r²SCAN+rVV10 in VASP. The learned potential PET-MAD ranked its faces and endings, and with D3 chose the arrangement, and but for magnetic metals and some other magnets set the film's thinning and inner displacements and each slab's far face, which DFT holds as they are. r²SCAN+rVV10 in our DFT code (PAW, 480 eV, dipole correction) relaxed up to 6 Å on each side of the interface, and the same atoms of each slab alone, for up to three pairs of endings. The values are those of the pair with the highest work of separation less the cost of its two cuts, which is the potential's less what the bare slabs gain in DFT.", "check_against_measurements": {"summary": "The works were compared with published values for 30 pairs. The 6 pairs of solid elements, whose values rest on estimated surface energies, were 0.27 J/m² off (root mean square), but the 24 of a metal on a carbide, nitride or boride, mostly measured as liquid drops and then raised by 28% (the median by which the solid metals' calculated surface energies exceed their liquids' measured surface tensions), were 1.3 J/m² too high on average, and their differences hardly beat predicting none (1.15 against 1.26 J/m²). The work functions of 41 faces, nearly all of elements, were 0.31 eV off, and 0.11 eV too low on average. Works between other compounds, and the distance, are unchecked. About a fifth of the library was added after this comparison: most of its magnets, ordered alloys and semimetals, every crystal of over 24 atoms, and those with Pr, Nd or a noble gas.", "properties": {"work of separation": {"bar": "missed, with an error in a change of 1.18 J/m², against a bar of 0.45 and 1.44 for predicting no change", "least_change_taken_as_resolved": "1.45 J/m²"}, "contact potential": {"bar": "missed, with an error in a change of 0.41 eV, against a bar of 0.30 and 0.82 for predicting no change", "least_change_taken_as_resolved": "0.45 eV"}}}, "warnings": ["Nothing tests how far the two crystals would react in time, or whether this interface could be grown. Other faces, endings or oxygen contents can give very different values."], "substrate": {"formula": "Zr2Ni", "space_group": "I4/mcm", "lattice_lengths_A": [6.451, 6.451, 5.235], "face": "(110)", "cells_in_the_ending": 1, "outer_planes_before_relaxing": "Zr₂, Zr at 1.5 Å, Ni₂ at 2.3 Å", "on_the_relaxed_bare_face": "each element's outermost atom lies at a depth of 0.0 Å for Zr and 2.1 Å for Ni", "bare_work_function_eV": 3.49}, "film": {"formula": "HfGe2", "space_group": "Cmcm", "lattice_lengths_A": [3.78, 14.938, 3.733], "face": "(010)", "cells_in_the_ending": 1, "outer_planes_before_relaxing": "Ge₂, Hf at 2.2 Å, Ge at 2.9 Å", "on_the_relaxed_bare_face": "each element's outermost atom lies at a depth of 0.0 Å for Ge and 2.3 Å for Hf", "note": "The lattice lengths are the unstrained crystal's, and the bare levels the strained film's.", "bare_work_function_eV": 5.19}, "fit": "5 cells of HfGe₂(010) on 3 of Zr₂Ni(110), with [101] along [1-1-1], in 71.6 Å² and 114 atoms; the film is strained by +2.6% and −1.0% in the plane and −0.6% along its normal", "values": {"work_of_separation_J_per_m2": 3.87, "shortest_distance_across_A": 2.72, "contact_potential_eV": 1.7}, "standard_errors": {}, "definitions": {"work_of_separation_J_per_m2": "The energy to part the interface into two relaxed slabs, with the film still strained.", "shortest_distance_across_A": "The shortest distance between an atom of the substrate and one of the film.", "contact_potential_eV": "The film's work function less the substrate's, on the bare faces that join."}, "search": ["the learned potential PET-MAD, with D3's dispersion, relaxed 32 placings of 4 pairs of endings, and has a work of separation of 3.75 J/m² for this one", "Zr₂Ni ends, before relaxing and in one cell of its face, in Zr₂, Zr at 1.5 Å, Ni₂ at 2.3 Å", "HfGe₂ ends, before relaxing and in one cell of its face, in Ge₂, Hf at 2.2 Å, Ge at 2.9 Å"], "other_endings": ["in the same DFT with HfGe₂ ending in Hf, Ge at 0.7 Å, Ge at 2.5 Å, which ranks 0.36 J/m² behind: contact potential +0.34 eV and work of separation 3.44 J/m², with a bare work function of 3.84 eV for HfGe₂ and Ge–Zr nearest across (its joined cell's furthest atom, of Ge, moved 1.48 Å; less sure, for a rearranged joined cell)", "in the same DFT with Zr₂Ni ending in Zr, Ni₂ at 0.8 Å, Zr at 1.6 Å, which ranks 0.80 J/m² behind: contact potential +1.59 eV and work of separation 3.07 J/m², with a bare work function of 3.61 eV for Zr₂Ni and Ge–Ni nearest across (its joined cell's furthest atom, of Ge, moved 0.75 Å)"], "bonding": "shortest distance across 2.72 Å (Ge–Zr, the film's atom first); contacts within 1.17 times their covalent radii and 0.7 Å of both atoms' shortest: Ge–Zr 33.5 per nm² at 2.72–3.31 Å", "structure": {"cell_A": [[-2.618, 4.561, 0.0], [-13.088, -4.561, 0.0], [0.0, 0.0, 40.32]], "symbols": "Zr Ni Ni Zr Zr Zr Zr Ni Ni Zr Zr Zr Zr Ni Ni Zr Zr Zr Zr Ni Ni Zr Zr Zr Zr Ni Ni Zr Zr Zr Zr Ni Ni Zr Zr Zr Zr Ni Ni Zr Zr Zr Zr Ni Ni Zr Zr Zr Zr Ni Ni Zr Zr Zr Hf Ge Ge Hf Ge Ge Hf Ge Ge Hf Ge Ge Hf Ge Ge Hf Ge Ge Hf Ge Ge Hf Ge Ge Hf Ge Ge Hf Ge Ge Hf Ge Ge Hf Ge Ge Hf Ge Ge Hf Ge Ge Hf Ge Ge Hf Ge Ge Hf Ge Ge Hf Ge Ge Hf Ge Ge Hf Ge Ge", "substrate_atoms": 54, "positions_from_the_learned_potential_A": [[-5.24, 2.28, 6.91], [-3.93, 0.0, 7.55], [-1.31, 0.0, 7.55], [-7.85, 2.28, 8.39], [-2.62, -0.79, 9.81], [-5.24, 0.79, 9.8], [-7.85, 2.28, 11.33], [-1.31, -0.0, 12.13], [-3.93, 0.0, 12.13], [-5.24, 2.28, 12.91], [-5.23, -0.76, 14.47], [-7.82, 0.82, 14.43], [-5.24, 2.28, 16.01], [-3.92, -0.01, 16.81], [-1.27, -0.01, 16.78], [-7.9, 2.24, 17.89], [-2.5, -0.75, 18.94], [-5.32, 0.71, 18.94], [-13.09, -2.28, 6.91], [-14.4, 0.0, 7.55], [-11.78, 0.0, 7.55], [-2.62, 2.28, 8.39], [-13.09, -0.79, 9.81], [-13.09, -3.77, 9.8], [-2.62, 2.28, 11.33], [-11.78, 0.0, 12.13], [-14.4, -0.0, 12.13], [-13.09, -2.28, 12.91], [-2.65, 3.73, 14.42], [-2.63, 0.76, 14.46], [-13.15, -2.35, 15.9], [-14.44, -0.03, 16.66], [-11.78, -0.01, 16.52], [-2.56, 2.28, 17.87], [-13.05, -0.8, 18.65], [-12.88, -3.68, 19.08], [-7.85, -2.28, 6.91], [-9.16, 0.0, 7.55], [-6.55, 0.0, 7.55], [-10.47, -2.28, 8.39], [-7.86, -0.79, 9.81], [-10.48, 0.79, 9.8], [-10.47, -2.28, 11.33], [-6.54, 0.0, 12.13], [-9.16, -0.0, 12.13], [-7.85, -2.28, 12.91], [-10.43, -0.78, 14.36], [-13.12, 0.78, 14.35], [-7.78, -2.23, 15.91], [-9.11, 0.0, 16.67], [-6.57, -0.01, 16.79], [-10.47, -2.3, 17.32], [-8.04, -0.91, 19.08], [-10.51, 0.76, 18.65], [-9.4, 1.36, 33.23], [-8.09, -0.93, 33.41], [-9.93, -0.47, 31.27], [-7.57, 0.9, 30.56], [-8.09, -0.92, 28.44], [-9.4, 1.36, 28.43], [-9.92, -0.47, 26.29], [-7.57, 0.9, 25.6], [-10.45, -2.3, 23.89], [-8.07, -0.91, 23.09], [-7.46, 1.05, 20.9], [-9.99, -0.49, 21.06], [-10.45, -2.29, 33.23], [-11.75, -0.01, 33.41], [-13.59, 0.44, 31.27], [-8.62, -2.75, 30.56], [-11.75, -0.01, 28.44], [-10.45, -2.29, 28.43], [-13.59, 0.44, 26.29], [-8.61, -2.75, 25.6], [-14.1, -1.38, 23.83], [-11.76, -0.02, 23.2], [-8.67, -2.78, 21.09], [-13.52, 0.47, 21.05], [-2.07, -0.47, 33.23], [-3.38, 1.81, 33.41], [-5.21, 2.27, 31.27], [-2.86, 3.63, 30.56], [-3.38, 1.81, 28.44], [-2.07, -0.47, 28.43], [-5.21, 2.27, 26.29], [-2.86, 3.64, 25.6], [-5.75, 0.44, 23.86], [-3.33, 1.84, 23.24], [-2.97, 3.49, 20.9], [-5.22, 2.27, 21.23], [-14.11, -1.38, 33.23], [-12.8, -3.66, 33.41], [-1.55, 1.35, 31.27], [-12.28, -1.84, 30.56], [-12.8, -3.66, 28.44], [-14.11, -1.38, 28.43], [-1.55, 1.36, 26.29], [-12.28, -1.84, 25.6], [-2.06, -0.47, 23.86], [-12.83, -3.68, 23.08], [-12.23, -1.81, 21.08], [-1.75, 1.33, 20.9], [-5.73, 0.44, 33.23], [-7.04, 2.72, 33.41], [-6.26, -1.38, 31.27], [-3.9, -0.02, 30.56], [-7.04, 2.72, 28.44], [-5.73, 0.44, 28.43], [-6.26, -1.38, 26.29], [-3.9, -0.01, 25.6], [-9.42, 1.34, 23.83], [-7.1, 2.7, 23.24], [-3.91, -0.01, 21.22], [-6.07, -1.36, 20.9]], "relaxed_positions_A": [[-5.24, 2.28, 6.91], [-3.93, 0.0, 7.55], [-1.31, 0.0, 7.55], [-7.85, 2.28, 8.39], [-2.62, -0.79, 9.81], [-5.24, 0.79, 9.8], [-7.85, 2.28, 11.33], [-1.31, 0.0, 12.13], [-3.93, 0.0, 12.13], [-5.24, 2.28, 12.91], [-5.22, -0.75, 14.46], [-7.82, 0.84, 14.42], [-5.23, 2.28, 15.99], [-3.92, -0.01, 16.78], [-1.27, -0.02, 16.79], [-7.88, 2.25, 17.86], [-2.53, -0.76, 18.91], [-5.3, 0.73, 18.91], [-13.09, -2.28, 6.91], [-14.4, 0.0, 7.55], [-11.78, 0.0, 7.55], [-2.62, 2.28, 8.39], [-13.09, -0.79, 9.81], [-13.09, -3.77, 9.8], [-2.62, 2.28, 11.33], [-11.78, 0.0, 12.13], [-14.4, 0.0, 12.13], [-13.09, -2.28, 12.91], [-2.64, 3.72, 14.42], [-2.62, 0.75, 14.46], [-13.13, -2.35, 15.89], [-14.43, -0.02, 16.64], [-11.77, -0.01, 16.52], [-2.58, 2.28, 17.85], [-13.06, -0.81, 18.62], [-12.9, -3.69, 19.05], [-7.85, -2.28, 6.91], [-9.16, 0.0, 7.55], [-6.55, 0.0, 7.55], [-10.47, -2.28, 8.39], [-7.86, -0.79, 9.81], [-10.48, 0.79, 9.8], [-10.47, -2.28, 11.33], [-6.54, 0.0, 12.13], [-9.16, 0.0, 12.13], [-7.85, -2.28, 12.91], [-10.43, -0.78, 14.36], [-13.12, 0.78, 14.36], [-7.8, -2.23, 15.9], [-9.11, 0.01, 16.65], [-6.57, 0.0, 16.79], [-10.46, -2.29, 17.35], [-8.02, -0.9, 19.05], [-10.49, 0.78, 18.62], [-9.41, 1.35, 33.27], [-8.1, -0.93, 33.45], [-9.93, -0.47, 31.31], [-7.58, 0.9, 30.6], [-8.1, -0.93, 28.48], [-9.41, 1.36, 28.47], [-9.93, -0.47, 26.33], [-7.58, 0.9, 25.64], [-10.46, -2.29, 23.88], [-8.1, -0.91, 23.09], [-7.48, 1.04, 20.91], [-10.0, -0.49, 21.03], [-10.46, -2.29, 33.27], [-11.76, -0.01, 33.45], [-13.6, 0.44, 31.31], [-8.62, -2.75, 30.6], [-11.76, -0.01, 28.48], [-10.46, -2.29, 28.47], [-13.6, 0.44, 26.33], [-8.62, -2.75, 25.64], [-14.11, -1.38, 23.82], [-11.76, -0.01, 23.2], [-8.67, -2.78, 21.06], [-13.52, 0.47, 21.02], [-2.08, -0.47, 33.27], [-3.39, 1.81, 33.45], [-5.22, 2.27, 31.31], [-2.87, 3.63, 30.6], [-3.39, 1.81, 28.48], [-2.08, -0.47, 28.47], [-5.22, 2.27, 26.33], [-2.86, 3.64, 25.64], [-5.75, 0.44, 23.86], [-3.34, 1.84, 23.25], [-2.97, 3.49, 20.91], [-5.22, 2.27, 21.23], [-14.12, -1.38, 33.27], [-12.81, -3.66, 33.45], [-1.56, 1.35, 31.31], [-12.29, -1.84, 30.6], [-12.81, -3.66, 28.48], [-14.12, -1.38, 28.47], [-1.56, 1.36, 26.33], [-12.29, -1.84, 25.64], [-2.07, -0.46, 23.86], [-12.82, -3.68, 23.08], [-12.24, -1.8, 21.05], [-1.74, 1.32, 20.91], [-5.74, 0.44, 33.27], [-7.05, 2.72, 33.45], [-6.27, -1.38, 31.31], [-3.91, -0.02, 30.6], [-7.05, 2.72, 28.48], [-5.74, 0.44, 28.47], [-6.27, -1.38, 26.33], [-3.91, -0.01, 25.64], [-9.42, 1.35, 23.82], [-7.1, 2.7, 23.25], [-3.91, -0.01, 21.22], [-6.09, -1.35, 20.91]], "largest_force_eV_per_A": 0.014}, "run_times": ["structure search with the learned potential PET-MAD and D3 (114 atoms): 218 s on 16 vCPUs (AMD EPYC).", "r²SCAN+rVV10 relaxation of a slab in our DFT code, 7 runs (54 to 114 atoms): 96 to 1,284 s each on 16 vCPUs (AMD EPYC).", "r²SCAN+rVV10 single point of a slab in our DFT code, 3 runs (114 atoms): 321 to 458 s each on 60 vCPUs (AMD EPYC, Intel Xeon).", "r²SCAN+rVV10 single point of a slab in our DFT code, 4 runs (54 to 60 atoms): 97 to 177 s each on 16 vCPUs (AMD EPYC)."]}